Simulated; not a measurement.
{"formula": "SrIrSn5", "space_group": "P4/mmm", "property": "Mössbauer parameters", "of": {"nucleus": "119Sn"}, "method": {"name": "r²SCAN", "program": "dft", "known_error": "In our tests its isomer shifts missed 27 measured ones by 0.12 mm/s on average, and its splittings were typically a quarter off, and too large for tin(II)."}, "notes": ["The parameters are for atoms at rest. Velocities are for the γ ray of 23.87 keV. The splitting has the sign of eQVzz, for the excited level's tabulated quadrupole moment Q of −132 mb (Stone, IAEA, INDC(NDS)-0833, 2021). A site's number counts its element's sites in the structure's order.", "The isomer shift is against CaSnO₃ or SnO₂, from the density at the nucleus by a straight line that is fitted to the measured shifts of 27 sites. How well it ranks similar crystals hasn't been tested.", "Spin–orbit coupling is left out, which can move the gradients at and beside Ir and Sn. In our tests it moved some heavy elements' by next to nothing, and Bi's in Bi₂Se₃ by over half.", "The remaining notes are on the crystal's structure and ground state.", "r²SCAN puts grey tin, the reference for Sn, about 0.1 eV per atom too far below white tin, the metal (against the real difference in Mehl et al., arXiv:2010.07168). So a metal's formation energy can be about 0.1 eV too high for each Sn atom, as our fit to measured intermetallics also finds, with a wide scatter. That changes its energy above the hull only where elemental Sn is a competing phase."], "structure": {"cell": {"a": 4.728, "c": 7.886}, "sites": [["Sr", "1a", 0, 0, 0], ["Ir", "1b", 0, 0, 0.5], ["Sn", "1c", 0.5, 0.5, 0], ["Sn", "4i", 0, 0.5, 0.3086]], "relaxed_in": "r²SCAN", "starting_structure": "a calculated one from the Alexandria database"}, "values": {"sites": {"Sn1": {"isomer_shift_mm_per_s": 2.68, "quadrupole_splitting_mm_per_s": -1.29, "Vzz_1e21_V_per_m2": 15.6, "asymmetry": 0, "Vzz_axis": "along c"}, "Sn2": {"isomer_shift_mm_per_s": 2.27, "quadrupole_splitting_mm_per_s": -1.44, "Vzz_1e21_V_per_m2": 17.4, "asymmetry": 0.05, "Vzz_axis": "at right angles to c"}}, "mean_isomer_shift_mm_per_s": 2.35}, "ground_state": {"method": "r²SCAN", "program": "dft", "energy_above_hull_meV_per_atom": 101, "magnetic_order": "none"}, "notes_on_the_results": {"notes": ["By Löwdin's projections, Sn1's valence shell holds 1.51 s and 2.49 p electrons, of which the p orbital along the axis of Vzz holds 0.71 electrons, and the two across it 0.89 each on average; Sn2's valence shell holds 1.47 s and 2.50 p electrons, of which the p orbital along the axis of Vzz holds 0.72 electrons, and the two across it 0.89 each on average. These counts move charge from anions to cations, so they compare only between sites with like neighbours, and to about 0.03 electron. In our tests an imbalance of under 0.2 electron followed the gradient poorly. In a few test crystals an s electron was worth about +3.6 mm/s of shift, and a p electron −0.4."]}, "run_times": {"this_property": ["r²SCAN single point with electric field gradients (7 atoms, 2,268 k-points): 13 s on 16 vCPUs (Intel Xeon).", "r²SCAN single point with electric field gradients (7 atoms, 1,024 k-points): 20 s on 4 vCPUs (AMD EPYC).", "r²SCAN single point (7 atoms, 512 k-points): 16 s on 4 vCPUs (AMD EPYC).", "Together these used 5.9 vCPU-minutes."]}}